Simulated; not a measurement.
{"formula": "C4H8Br2CdN8", "space_group": "P2_1/c", "property": "refractive index and optical absorption", "method": {"name": "r²SCAN+rVV10 by independent particles, moved to HSE06's gap, without excitons, local fields, phonons or spin–orbit coupling", "program": "dft", "known_error": "In our tests on 54 crystals with direct gaps over 1.2 eV, it missed the refractive index measured below the gap by 3% on average, while Abbe numbers were about a quarter too high, and absorption near the edge was often only half the measured."}, "notes": ["Local fields would lower the index and the absorption most for light polarised perpendicular to its chains.", "The onsets rest on HSE06's gap, which is too narrow in such halides, and leave out excitons, which lower a real edge and so take back part of that error. In our tests on five, that gap lay from 1.5 eV under the measured edge of absorption to 0.3 above it.", "The remaining notes are on the crystal's structure and ground state.", "The gap in r²SCAN+rVV10 is typically 20 to 30% too narrow, by our tests."], "values": {"refractive_index_at_long_wavelengths": 1.8, "electronic_permittivity": 3.24, "refractive_index_at_589_nm": 1.84, "refractive_index_at_589_nm_by_polarisation": {"at 31° from a": 1.64, "along b": 1.81, "at 20° from c": 2.04}, "birefringence_at_long_wavelengths": 0.363, "birefringence_at_589_nm": 0.396, "abbe_number": 29, "onset_of_direct_absorption_at_1_per_μm_eV": 5.19, "onset_above_band_gap_eV": 0.45, "onset_of_direct_absorption_at_10_per_μm_eV": 5.41, "direct_absorption_at_589_nm_per_μm": 0, "efficiency_of_an_ideal_solar_cell_0.5_μm_thick_by_direct_absorption_percent": 0.0}, "structure": {"cell": {"a": 3.895, "b": 8.33, "c": 17.27, "beta": 101.29}, "sites": [["Cd", "2a", 0, 0, 0], ["C", "4e", -0.0059, 0.0131, 0.8103], ["C", "4e", 0.2049, 0.011, 0.6943], ["N", "4e", 0.0525, 0.5602, 0.2489], ["N", "4e", 0.0866, 0.5646, 0.6324], ["N", "4e", 0.2523, 0.5784, 0.1337], ["N", "4e", 0.3114, 0.1631, 0.7001], ["H", "4e", 0.1905, 0.697, 0.1318], ["H", "4e", 0.2178, 0.2379, 0.7376], ["H", "4e", 0.3591, 0.5318, 0.0899], ["H", "4e", 0.3971, 0.2142, 0.6539], ["Br", "4e", 0.4768, 0.7339, 0.4746]], "relaxed_in": "r²SCAN+rVV10", "starting_structure": "a calculated one from the Materials Project"}, "ground_state": {"method": "r²SCAN+rVV10", "program": "dft", "energy_above_hull_meV_per_atom": 95, "magnetic_order": "none"}, "notes_on_the_results": {"notes": ["Every transition is moved up by 0.72 eV, which makes the least direct gap 4.74 eV, as in HSE06. That is also its band gap.", "The transition across r²SCAN+rVV10's least direct gap, at Γ, is forbidden or nearly so: its Kane energy 2|p|²/m is under 0.01 eV. The first transition at that point whose mean Kane energy is 1 eV or more lies 0.43 eV higher.", "Direct absorption that is under 1 per μm, but can still matter in a thick piece, begins at the least direct gap of 4.74 eV.", "Some polarisation reaches 1 per μm at 5.17 eV, and at 5.38 eV all of them do, a spread of 0.21 eV. The first polarisation lies at 44° from a and the last along b, 90° apart.", "Up to 12 eV, the mean ε₂, smoothed by 0.1 eV, has peaks of 5.4 at 5.9 eV, 4.0 at 6.6 eV, 2.8 at 7.8 eV and 3.2 at 9.9 eV."]}, "run_times": {"this_property": ["HSE06 single point with band energies (46 atoms, 18 k-points, bands at 6 k-points): 54 s on 16 vCPUs (AMD EPYC).", "r²SCAN+rVV10 single point with independent-particle optics, 2 runs (46 atoms, 36 k-points): 20 s (1 k-point for the optics, 74 empty bands) and 4.3 min (124 empty bands, k·p interpolation between the k-points) on 16 vCPUs (AMD EPYC).", "Together these used 89 vCPU-minutes."]}}